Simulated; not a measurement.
{"title": "The resistivity that dilute Cu adds to NbSi2", "method": "Plane-wave PAW DFT in our DFT code, at 570 eV with a Fermi–Dirac smearing of 0.1 eV. In a small cell of 72 sites, r²SCAN relaxed each defect from one or more shaken starts with no symmetry, and the lowest end was searched for lower electronic and magnetic states in each functional but LAK, which is run without spin, and only where r²SCAN finds no moment. A moment that gains under 0.01 eV is dropped. That form, and up to two within 0.2 eV of it, were then relaxed with their symmetry held in a large cell of 243 sites at the crystal's own lattice, which chose between them. The resistivity is that of a lone defect in the infinite metal, to all orders in the large cell's self-consistent potential (on 3×3×3 k-points), and is averaged over its equivalent sites and orientations. One at.% is one defect for each 100 of the crystal's atoms. PBEsol, RPBE and LAK take the same structure, scaled to their own volume of the crystal. It's the cold, dilute limit, with no phonons, clusters or Kondo effect, and with no spin–orbit coupling unless that is named.", "our tests": "In our r²SCAN tests on about ten symmetric defects in six good metals, a denser mesh or a smearing of 0.04 eV changed the resistivity by at most 2%, and a cell of half the size by at most 4% (or 5% for one very weak scatterer). On 28 impurities' places, about twice as many fresh starts of the same kinds found nothing lower by more than about 0.01 eV, but other kinds of start often did. The functionals' spread is no bound on the error. Where H, B, C, N, O, F, P, S, Cl or Ar stands for a host atom, it was also searched from farther off that site. That found a lower form or pair at about one site in five, as their records say. Other guests had that search only in a few roomy hosts. About 600 of the searched sites also had a wider search in VASP, which led to a still lower form or pair at about 4% of them, so some of the rest probably have one too.", "lab check": "This method passed its lab check on elemental metals. The main method differed from the measured residual resistivities of 67 solutes and vacancies, in 12 elemental metals, by 30% on average, where our limit for passing is 35%. The 6 vacancies were off by a factor of 1.6 on average (5 too high), and the 12 solutes in cobalt by a factor of 1.6 on average (11 too low). The worst was a magnetic solute, too low by a factor of 4.9 in r²SCAN, but within a quarter in three other functionals. The main method differed from 6 less certain values, among them Ru's only two, by a factor of 2.3 on average. We found no measurement for Rh, Ir or a compound.", "host": {"formula": "NbSi2", "structure": "C40", "space group": "P6_222 (180)", "a, b and c in r²SCAN, Å": [4.793, 4.793, 6.585]}, "defects": [{"defect": "Cu on the Nb site", "the added resistivity in the dilute limit, in µΩ·cm per at.%, as a mean over directions": {"r²SCAN": 84.9, "PBEsol": 82.7, "RPBE": 83.0, "LAK": 84.9}, "the methods' range, as % of their mean": 3, "that resistivity along each axis, in r²SCAN": {"a": 106.0, "c": 43.6}, "that resistivity from the small cell, in r²SCAN": {"relaxed": 85.0, "with the host's atoms left on their sites": 87.6}, "the relaxed defect, in r²SCAN": {"nearest atoms' distances from it, Å (and those of their sites in the perfect crystal)": ["2 Si at 2.56 (2.59)", "2 Si at 2.61 (2.64)", "2 Si at 2.69 (2.68)", "1 Si at 2.79 (2.72)", "2 Si at 2.79 (2.79)", "1 Si at 3.02 (2.95)", "2 Nb at 3.18 (3.18)"], "largest move of a host atom, Å": 0.08, "distance from the site's middle, Å": 0.11, "swelling of the crystal at a fixed number of sites, Å³, from the stress": -2.7, "Bader charge, e": 0.1, "host atoms' median Bader charges, e": {"Nb": 0.9, "Si": -0.45}}, "search": {"starts": 1}}, {"defect": "Cu on the Si site", "the added resistivity in the dilute limit, in µΩ·cm per at.%, as a mean over directions": {"r²SCAN": 32.7, "PBEsol": 30.2, "RPBE": 31.6, "LAK": 32.7}, "the methods' range, as % of their mean": 8, "that resistivity along each axis, in r²SCAN": {"a": 38.8, "c": 20.5}, "that resistivity from the small cell, in r²SCAN": {"relaxed": 33.9, "with the host's atoms left on their sites": 40.1}, "the relaxed defect, in r²SCAN": {"nearest atoms' distances from it, Å (and those of their sites in the perfect crystal)": ["2 Si at 2.50 (2.57)", "1 Si at 2.60 (2.69)", "2 Nb at 2.67 (2.60)", "2 Si at 2.69 (2.81)", "2 Nb at 2.80 (2.76)", "1 Nb at 2.84 (2.78)"], "largest move of a host atom, Å": 0.12, "swelling of the crystal at a fixed number of sites, Å³, from the stress": 1.3, "Bader charge, e": -0.3, "host atoms' median Bader charges, e": {"Nb": 0.9, "Si": -0.45}}, "search": {"starts": 1}}], "where it sits": {"about": "Each place's energy over the lowest one's, in eV, with any host atom that it replaces returned to the crystal. Vibrations are left out, and this doesn't say how much dissolves. The energies depend on the host's chemical potentials, and are given at the two outer bounds, where one of its own point defects costs nothing. A compound that forms a second phase first can stop an eV or more short of either. A functional is left out if those defects lack it, or if in it they would form by themselves. A place that is lowest at both bounds is lowest at any composition, and otherwise these don't settle it.", "at the bound that is rich in Nb": {"on the Nb site": {"r²SCAN": 4.38, "PBEsol": 4.22, "RPBE": 4.04}, "on the Si site": {"r²SCAN": 0.0, "PBEsol": 0.0, "RPBE": 0.0}}, "at the bound that is rich in Si": {"on the Nb site": {"r²SCAN": 0.0, "PBEsol": 0.0, "RPBE": 0.0}, "on the Si site": {"r²SCAN": 2.43, "PBEsol": 2.32, "RPBE": 2.25}}, "halfway between those": {"on the Nb site": {"r²SCAN": 0.98, "PBEsol": 0.95, "RPBE": 0.89}, "on the Si site": {"r²SCAN": 0.0, "PBEsol": 0.0, "RPBE": 0.0}}}, "series": ["The resistivity of Cu in place of an atom in conductors for wiring", "The resistivity of foreign atoms on the Nb site of NbSi2", "The resistivity of foreign atoms on the Si site of NbSi2"], "structures, in r²SCAN": {"crystal": {"primitive vectors, Å": [[4.7934, 0.0, 0.0], [-2.3967, 4.1512, 0.0], [0.0, 0.0, 6.585]], "atoms, Å": ["Nb -1.1984 2.0756 1.0975", "Nb 1.1984 2.0756 5.4875", "Nb 2.3967 0 3.2925", "Si 2.3967 2.8337 3.2925", "Si -1.2557 3.4925 5.4875", "Si 1.2557 3.4925 1.0975", "Si 0 1.3176 3.2925", "Si 3.6524 0.6588 5.4875", "Si 1.141 0.6588 1.0975"], "supercell, in primitive vectors": [[3, 0, 0], [0, 3, 0], [0, 0, 3]]}, "Cu on the Nb site": {"place in the crystal, Å": [-1.198, 2.076, 1.097], "nearest atoms, from there": ["Cu 0.098 0.056 0", "Si -1.152 0.687 2.2", "Si 0.019 -1.342 -2.2", "Si 1.155 -0.697 2.208", "Si -0.026 1.349 -2.208", "Si -2.348 1.406 -0.019", "Si 0.043 -2.736 0.019", "Si 2.357 -1.41 -0.019", "Si -0.042 2.746 0.019", "Si -2.515 -1.452 0", "Si 2.517 1.453 0", "Nb 2.391 0.005 -2.2", "Nb 1.199 2.068 2.2", "Nb -1.199 -2.068 2.202", "Nb -2.39 -0.005 -2.202", "Si -1.189 3.391 2.203", "Si 2.342 -2.725 -2.203", "Si -2.344 2.726 -2.203", "Si 1.189 -3.393 2.203", "Si -3.59 -0.756 2.198", "Si -2.45 -2.731 -2.198", "Si 3.591 0.756 2.199", "Si 2.451 2.732 -2.199", "Si -0.057 1.415 4.398", "Si 1.196 -0.757 -4.398", "Si 0.055 -1.416 4.401", "Si -1.199 0.755 -4.401"]}, "Cu on the Si site": {"place in the crystal, Å": [2.397, 2.834, 3.292], "nearest atoms, from there": ["Cu 0 -0.052 0", "Si -1.104 0.634 -2.132", "Si 1.104 0.634 2.132", "Si 0 2.549 0", "Nb -1.227 -0.762 2.262", "Nb 1.227 -0.762 -2.262", "Si -2.295 -1.448 -0.012", "Si 2.295 -1.448 0.012", "Nb -2.433 1.336 0.002", "Nb 2.433 1.336 -0.002", "Nb 0 -2.893 0", "Si -1.132 1.958 2.177", "Si 1.132 1.958 -2.177", "Si 1.226 -2.151 2.185", "Si -1.226 -2.151 -2.185", "Nb -1.197 3.399 -2.194", "Nb 1.197 3.399 2.194", "Nb -3.599 -0.763 -2.196", "Nb 3.599 -0.763 2.196", "Si -3.652 0.659 2.202", "Si 3.652 0.659 -2.202", "Si -1.262 -3.49 2.204", "Si 1.262 -3.49 -2.204", "Si -1.136 0.671 4.402", "Si 1.136 0.671 -4.402", "Nb -1.194 -0.756 -4.391", "Nb 1.194 -0.756 4.391"]}}, "run_times": ["r²SCAN relaxation of the perfect crystal in our DFT code (9 atoms): 15 s on 8 vCPUs (AMD EPYC).", "r²SCAN relaxations from several starts, without symmetry, in our DFT code, 2 runs (72 atoms): 254 to 408 s each on 16 vCPUs (AMD EPYC, Intel Xeon).", "r²SCAN search for lower electronic states in our DFT code, 2 runs (72 atoms): 660 to 881 s each on 16 vCPUs (Intel Xeon, Intel Xeon Platinum 8488C).", "PBEsol stresses of the perfect crystal, for its volume, in our DFT code (9 atoms): 25 s on 8 vCPUs (AMD EPYC).", "PBEsol search for lower electronic states in our DFT code, 2 runs (72 atoms): 182 to 375 s each on 16 vCPUs (AMD EPYC, AMD EPYC 9755).", "RPBE stresses of the perfect crystal, for its volume, in our DFT code (9 atoms): 24 s on 8 vCPUs (AMD EPYC).", "RPBE search for lower electronic states in our DFT code, 2 runs (72 atoms): 140 to 396 s each on 16 vCPUs (AMD EPYC, AMD EPYC 9755).", "r²SCAN relaxation in our DFT code, in which at least one calculation stopped for want of memory, 2 runs: 768 to 1,957 s each on 16 vCPUs (Intel Xeon, Intel Xeon 6975P-C).", "r²SCAN relaxation in our DFT code, 2 runs (243 atoms): 22 to 30 s each on one H100.", "r²SCAN residual resistivity in our DFT code, 6 runs (72 to 243 atoms): 105 to 1,082 s each on 16 vCPUs (AMD EPYC, AMD EPYC 9R45, Intel Xeon 6975P-C).", "PBEsol residual resistivity in our DFT code (243 atoms): 1,210 s on 16 vCPUs (Intel Xeon Platinum 8375C).", "RPBE residual resistivity in our DFT code, 2 runs (243 atoms): 736 to 905 s each on 16 vCPUs (Intel Xeon, Intel Xeon 6975P-C).", "LAK stresses of the perfect crystal, for its volume, in our DFT code (9 atoms): 34 s on 8 vCPUs (AMD EPYC).", "LAK residual resistivity in our DFT code (243 atoms): 1,671 s on 16 vCPUs (Intel Xeon).", "r²SCAN single point on the perfect supercell in our DFT code, 2 runs (72 to 243 atoms): 20 to 67 s each on 16 vCPUs (AMD EPYC).", "PBEsol single point on the perfect supercell in our DFT code (243 atoms): 39 s on 16 vCPUs (AMD EPYC).", "RPBE single point on the perfect supercell in our DFT code (243 atoms): 44 s on 16 vCPUs (AMD EPYC).", "r²SCAN stresses of the perfect crystal, for its volume, in our DFT code (9 atoms): 30 s on 8 vCPUs (AMD EPYC).", "PBEsol residual resistivity in our DFT code, in which at least one calculation stopped for want of memory: 572 s on 16 vCPUs (Intel Xeon).", "PBEsol residual resistivity in our DFT code (243 atoms): 28 s on one H100.", "LAK residual resistivity in our DFT code, in which at least one calculation stopped for want of memory: 387 s on 16 vCPUs (AMD EPYC).", "LAK residual resistivity in our DFT code (243 atoms): 37 s on one H100."]}